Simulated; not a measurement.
{"formula": "MgMnO3", "space_group": "R-3", "property": "dielectric response", "method": {"name": "r²SCAN+U (U = 1.7 eV on Mn) finite displacements for the vibrations and the Born charges, by forces and Berry phases, and HSE06 perturbation theory for the electronic permittivity, at 0 K, in its magnetic order", "program": "dft", "known_error": "In our tests of this method on magnetic insulators in which HSE06 gave a value, most of them with a U, the electronic permittivity was typically 5% from the measured one (12 crystals, whose mean errors reached 10%), and the static one typically 7% (15, many measured at room temperature, whose mean errors reached 21%)."}, "notes": ["Perturbation theory here doesn't take r²SCAN with spin, so the electronic permittivity is HSE06's, on the same structure.", "The indices and the reflectance, at normal incidence, hold well below the gap and above the vibrations, and the polarisability is by Clausius and Mossotti's relation. A single permittivity is a mean over directions, and the single index and the reflectance follow from the mean electronic permittivity. The principal indices are listed lowest first, and the birefringence is their spread.", "Tensors have x along a and y in the plane of a and b, and a Born tensor is that of the atom at its site's listed position, with a row for each direction of the field.", "The listed frequencies are harmonic, at Γ and transverse, with each degenerate set given once. Stability away from Γ wasn't calculated.", "The remaining notes are on the crystal's structure and ground state.", "In our tests on oxides, the gap in r²SCAN with a U missed measured ones by 0.5 eV on average, and was about as often too wide as too narrow.", "r²SCAN+U can choose the wrong magnetic order, or give one to a crystal that really has none."], "caution": "The crystal's structure or ground state is in some doubt; see the notes after the results.", "structure": {"cell": {"a": 4.943, "c": 13.712}, "sites": [["Mg", "6c", 0, 0, 0.1407], ["Mn", "6c", 0, 0, 0.342], ["O", "18f", 0.0182, 0.3753, 0.9222]], "relaxed_in": "r²SCAN+U (U = 1.7 eV on Mn)", "starting_structure": "a calculated one from the Materials Project"}, "values": {"static_permittivity": 11.9, "electronic_permittivity": 4.97, "ionic_permittivity": 6.88, "refractive_index": 2.23, "principal_refractive_indices": [2.006, 2.333, 2.333], "birefringence": 0.328, "reflectance_below_the_gap": 0.145, "electronic_polarisability_Å3_per_formula_unit": 6.57, "static_permittivity_tensor": [[12.7, 0, 0], [0, 12.7, 0], [0, 0, 10.2]], "electronic_permittivity_tensor": [[5.44, 0, 0], [0, 5.44, 0], [0, 0, 4.02]], "born_charges_e": [{"site": "Mg", "mean": 2.39, "tensor": [[2.13, 0.25, 0], [-0.25, 2.13, 0], [0, 0, 2.89]]}, {"site": "Mn", "mean": 3.74, "tensor": [[4.56, -0.03, 0], [0.03, 4.56, 0], [0, 0, 2.09]]}, {"site": "O", "mean": -2.04, "tensor": [[-2.57, -0.66, 0.41], [-0.52, -1.89, -0.43], [0.42, -0.34, -1.66]]}], "infrared_active_frequencies_cm-1": [308, 310, 402, 417, 504, 589, 610, 635], "permittivity_that_each_adds": [0.48, 1.33, 0.81, 0.29, 3.28, 0.27, 0.4, 0.02], "other_optical_frequencies_cm-1": [261, 299, 326, 353, 428, 432, 513, 545, 646, 689], "highest_polar_longitudinal_frequency_cm-1": 746}, "ground_state": {"method": "r²SCAN+U", "program": "dft", "energy_above_hull_meV_per_atom": 0, "magnetic_order": "ferromagnetic"}, "notes_on_the_results": {"notes": ["Of the 6.88 that the ions add to the mean permittivity, 3.28 comes from the vibration at 504 cm⁻¹ (kinetic energy 77% O and 22% Mn), 1.33 from that at 310 cm⁻¹ (50% Mg and 50% O) and 0.81 from that at 402 cm⁻¹ (88% O and 11% Mn). The lowest vibration that adds 0.1 or more is at 308 cm⁻¹ (73% Mg and 22% Mn), and adds 0.48. The polar vibrations' mean frequency, weighted by what each adds and taken over inverse squares, is 413 cm⁻¹.", "The lowest optical vibration's kinetic energy is 53% Mn and 43% Mg, and the highest one's 99% O.", "The structure's symmetry forbids piezoelectricity.", "For comparison, the crystal was relaxed again and calculated wholly in PBEsol, with a U of 3.9 eV on Mn. Its volume there is 0.6% larger. Its gap on the k-mesh is then 2.11 eV. That gives a mean electronic permittivity of 5.91 and a static one of 12.4, with the lowest vibration at 256 cm⁻¹. That relaxation, and any run in PBEsol with phonons or Berry phases, count in this record's times, but not in its values.", "The remaining notes are on the crystal's structure and ground state.", "Learned potentials relaxed some other structures of this formula and put them higher, and DFT didn't calculate them, so one may still be lower."]}, "run_times": {"this_property": ["r²SCAN+U finite-difference Γ-point phonons with their ground state (10 atoms, 196 k-points, spin-polarised): 5.2 min on 4 vCPUs (Intel Xeon Platinum 8259CL).", "r²SCAN+U single point with Berry-phase polarisation, 11 runs (10 atoms, 6×6×6 k-mesh, spin-polarised): 13 to 65 s each on 4 vCPUs, summing to 5.6 min.", "HSE06 single point (10 atoms, 4×4×4 k-mesh, spin-polarised): 16 s on 16 vCPUs (AMD EPYC).", "HSE06 DFPT permittivity and Born charges with their ground state (10 atoms, 4×4×4 k-mesh, further k-points of its own for the field's response, spin-polarised): 1.7 min on 16 vCPUs (AMD EPYC).", "PBEsol+U single point, 2 runs (10 atoms, spin-polarised): 8 s (100 k-points) and 8 s (432 k-points) on 4 vCPUs (AMD EPYC).", "PBEsol+U relaxation (10 atoms, 100 k-points, spin-polarised, 5 steps): 8 s on 4 vCPUs (AMD EPYC).", "PBEsol+U single point with band energies (10 atoms, 432 k-points, bands at 142 k-points, spin-polarised): 10 s on 16 vCPUs (AMD EPYC).", "PBEsol+U single point with band energies, 2 runs (10 atoms, 432 k-points, spin-polarised): 14 s (bands at 67 k-points) and 23 s (bands at 19 k-points) on 4 vCPUs (AMD EPYC).", "PBEsol+U DFPT Γ-point phonons, permittivity and Born charges with their ground state (10 atoms, 196 k-points, further k-points of its own for the field's response, spin-polarised): 1.9 min on 4 vCPUs (Intel Xeon Platinum 8488C).", "Together these used 89 vCPU-minutes."]}}